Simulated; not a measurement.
{"formula": "Cd2SnGeP4", "space_group": "I-4", "property": "surface energy and band edges", "of": {"face": "(0 0 1)", "terminations": ["half a plane of P, with CdGe at 1.34 Å beneath it as cut", "half a plane of P, with CdSn at 1.47 Å beneath it as cut"]}, "method": {"name": "r²SCAN on a slab, with HSE06 for the band edges that are marked so", "program": "dft", "known_error": "In our tests on ten faces, ionisation energies were on average 0.4 eV off in HSE06 and 0.8 in r²SCAN, and up to 1.1 and 1.7 too low (MgO), and seven faces' affinities 0.3 and 0.4 eV off on average, and up to 0.9 and 1.2; the surface energy is untested."}, "notes": ["The band edges are the crystal's own, and leave out the face's states in the gap, which either side may hold.", "The cut leaves half of one plane on each side, and a face that ends in a whole plane can have very different values.", "The cut breaks 5.9 Cd–P (2.56 to 2.59 Å), 2.9 Ge–P (2.34 Å) and 2.9 Sn–P (2.52 Å) bonds per nm², for the two new faces together.", "The slab's two sides differ, so its energy and stress are their means, and any pair of numbers is in the order of the terminations.", "The slab is bare and stoichiometric. A learned potential (PET-OMat) chose its cut and starting positions, from which r²SCAN relaxed it, with its middle held. A reconstruction may have been missed.", "The values leave out spin–orbit coupling."], "caution": "Some of these results are doubtful; see the notes after them.", "structure": {"cell": {"a": 5.845, "c": 11.227}, "sites": [["Cd", "2a", 0, 0, 0], ["Cd", "2c", 0, 0.5, 0.25], ["Sn", "2b", 0, 0, 0.5], ["Ge", "2d", 0, 0.5, 0.75], ["P", "8g", 0.2293, 0.2649, 0.6309]], "relaxed_in": "r²SCAN", "starting_structure": "a calculated one from the Open Quantum Materials Database", "slab": {"atoms": 64, "thickness_A": 22.5, "surface_cell": {"a": 5.84, "b": 11.69, "gamma": 90.0}}}, "values": {"mean_surface_energy_J_per_m2": 0.78, "ionisation_energy_eV": [5.51, 5.38], "electron_affinity_eV": [4.5, 4.37], "ionisation_energy_hse06_eV": [5.74, 5.6], "electron_affinity_hse06_eV": [4.34, 4.2], "filled_surface_states_above_valence_top_eV": 0.15, "mean_tensile_surface_stress_averaged_over_directions_N_per_m": 1.1, "outer_atoms_move_out_from_slab_middle_A": [{"P": 0.12}, {"P": 0.05}]}, "ground_state": {"method": "r²SCAN", "program": "dft", "energy_above_hull_meV_per_atom": 4, "magnetic_order": "none"}, "notes_on_the_results": {"notes": ["Relaxing forms new P–P bonds of 2.22 Å.", "It moves Sn atoms by up to 1.0 Å, so the values are of a face that has rearranged, and may no longer end as it was cut.", "The remaining notes are on the crystal's structure and ground state.", "At its size, the gap in r²SCAN is typically 20 to 40% too narrow, by our tests, and can be under half the real one."]}, "run_times": {"this_property": ["The learned potential PET-OMat, first guess at the structure, which DFT may not use (8 atoms): 8 s on 4 vCPUs (Intel Xeon).", "The learned potential PET-OMat, screening and relaxations of candidate slabs, 3 runs (at most 128 atoms): from 49 s (1 face) to 3.4 min (14 faces) on 16 vCPUs, summing to 5.4 min.", "r²SCAN single point, 26 runs: from 18 s (16 atoms, 105 k-points) to 5.4 min (64 atoms, 50 k-points, cell with vacuum) on 16 vCPUs, summing to 40 min.", "r²SCAN single point, 8 runs: from 12 s (8 atoms, 54 k-points) to 42 s (24 atoms, 9 k-points, cell with vacuum) on 4 vCPUs (AMD EPYC), summing to 3.0 min.", "r²SCAN relaxation in a fixed cell, 9 runs (cell with vacuum): from 28 s (24 atoms, 9 k-points, 5 steps) to 4.7 min (64 atoms, 21 k-points, 7 steps) on 16 vCPUs (AMD EPYC), summing to 17 min.", "r²SCAN single point with band energies, 3 runs (cell with vacuum): from 58 s (40 atoms, 9 k-points, bands at 20 k-points) to 2.9 min (64 atoms, 15 k-points, bands at 17 k-points) on 16 vCPUs (AMD EPYC), summing to 6.5 min.", "r²SCAN single point with band energies, 2 runs (8 atoms, bands at 1 k-point): 7 s (75 k-points) and 10 s (4×4×4 k-mesh) on 4 vCPUs (AMD EPYC).", "HSE06 single point with band energies (8 atoms, 75 k-points, bands at 3 k-points): 29 s on 16 vCPUs (Intel Xeon).", "HSE06 single point, 3 runs (cell with vacuum): from 3.4 min (24 atoms, 4 k-points) to 55 min (48 atoms, 6 k-points) on 16 vCPUs (AMD EPYC), summing to 1.9 h.", "HSE06 single point, unfinished (48 atoms, 8 k-points, cell with vacuum): 5.0 h on 16 vCPUs (AMD EPYC).", "Together these used 129 vCPU-hours.", "These runs were for 6 cuts of its faces together."]}}